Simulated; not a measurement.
{"step": "AlCl3* → AlCl2* + Cl*", "covered_by": "CO*, 8 in the cell, or 8.5 a nm²", "face": "NiAl(110)", "about": "Part of a network of reactions for the thermal atomic layer deposition of NiAl on itself. The slab was cut from the crystal at rev-vdW-DF2's lattice (a = 2.881 Å), and is 6.2 Å thick, with its lowest 50% of atoms held and Al and Ni outermost. In rev-vdW-DF2 it had the lowest surface energy of 8 endings of 5 low-index faces that aren't polar, each in its smallest cell, at chemical potentials midway between those of the film's equilibria with its two neighbouring solids. In rev-vdW-DF2's tests of this slab with Cl, CO and an adatom, a finer k-mesh than the energies' moved an energy of adsorption by up to 0.02 eV (1.2%), a wider cell (where the site was the same) by 0.01 eV (1.1%), and more held layers by 0.04 eV (2.9%), where the percentages are of those energies' mean size.", "method": "Plane-wave PAW DFT in our DFT code. rev-vdW-DF2 made the structures and vibrations, from starts that learned potentials proposed, and r²SCAN+rVV10, optB88-vdW and RPBE are single points on those structures. optB88-vdW is close kin to rev-vdW-DF2, so their agreement shows little. RPBE has no dispersion, so it binds large fragments too weakly, to the slab and to each other. A star marks what is adsorbed. Energies are electronic, with no zero-point energy unless they say so. PET-MAD ran with D3 dispersion. The slab is Al32Ni32, with its lowest 32 atoms held, in a cell of 0.94 nm² by 25 Å, with a dipole correction. Its k-mesh is 2×2 shifted for structures and 3×3 for energies, which are extrapolated from a Gaussian smearing of 0.2 eV. Each energy had a search for lower electronic states. rev-vdW-DF2's also tested for a magnet, and the other methods have spin only where it found one. In a bond or a structure the slab's atoms are marked (s) and the layer's (l), and z is from the slab's highest atom under the layer alone. Atoms count as bonded within 1.22 times the sum of their covalent radii plus 0.1 Å, and hollows of different stacking aren't told apart. Wavenumbers are with the slab held still, so by the reduced mass the stretch of a bond to one of its atoms is too low, by up to about half where that atom is much the lighter. The layer is held still too, so the stretch of a heavy atom's bond to one of its light atoms can be several times too low. The layer's copies are spectators, and whatever the equation names is added to them. Every structure has that same count, which stay whole on the slab but are arranged anew, and its energy is taken against the layer alone, as its own search arranged it, which needn't be the lowest way. What is added can squeeze the spectators into the rest of a small cell, which can cost more than on a wide face at this coverage. Only a metal atom that is added, bare or in a complex, may bond to spectators, and not if one of its ligands is their like. Any other bond to one counts as another species, and so as another step. Whether such a layer would form, or last at a process's temperature, isn't tested here. Each reactant and product is at its lowest found, in a cell of its own with the whole layer. But AlCl3* was sought by landing the free molecule, so a lower form may lie behind a barrier. A path may pass through such a form, and the values still count from the given one.", "the_layer_alone_in_rev-vdW-DF2": {"copies_by_their_bonds": {"C to 1 Ni": 8}}, "search": "The learned potential PET-MAD began 18 scans and 40 guesses with the bonds half made, tried tops in 64 further arrangements of the spectators, and refined the lowest. DFT tried 2 of its lowest paths, and a lower one may exist. Moves between sites, of the spectators too, are taken to be faster than the step.", "known_errors": ["Against 15 barriers of small molecules on Ru, Rh, Ir and NiAl, derived from measurements (three are those of functionals that match molecular beams, one of them RPBE), the mean absolute error was 0.41 eV (46% of the mean size) in rev-vdW-DF2, 0.50 (55%) in r²SCAN+rVV10, 0.35 (39%) in optB88-vdW and 0.16 (18%) in RPBE. On average rev-vdW-DF2 put the 7 from the gas 0.56 eV (77%) too low, the 5 splittings on the surface 0.29 eV (31%) too low and the 3 recombinations 0.28 eV (22%) too high. In rev-vdW-DF2, 29 differences between them of over 0.2 eV (0.87 on average) were 58% off, and 86% had the right sign. So rev-vdW-DF2 missed our pass mark (0.2 eV and 25%, with differences under 50% off and 85% right in sign). RPBE met it. Trends between faces are barely tested. No measured case had a halogen, a precursor or a large ligand, or was on Mo or a silicide.", "In all 26 whole reactions that were checked against tabulated enthalpies (of metal halides, carbonyls and RuO₄), all four methods put the way from the gaseous precursor to the film too far uphill, by a mean 1.6 to 1.9 eV a molecule (47% to 57% of the mean size). Their spread doesn't show this error, and how it's shared among the steps is unknown.", "That check is of clean faces. Among spectators only two values were checked, water's binding among O on Ru and CO's barrier to burning among O on Rh (with 0.44 of a layer, against the measured 0.5), and the mean absolute error was 0.18 eV (20% of the mean size) in rev-vdW-DF2, 0.33 (37%) in r²SCAN+rVV10, 0.18 (21%) in optB88-vdW and 0.27 (30%) in RPBE. These are too few for a pass.", "A lower arrangement may exist. A fragment that is no step's reactant has seldom had such a start.", "Of 161 random states and tops on covered faces, a search twice as long from another seed found one lower by over 0.1 eV for 29 (18%), by 1.12 eV at most, and only a higher one for 25. It found one for 1 of the 2 that had none.", "In 14 random cases with no spin in the narrower cells, VASP's r²SCAN+rVV10 gave the saddles' heights over their two ends within 0.008 eV of this program's on average (1.0% of their mean size), and 0.04 eV at worst."], "outcome": "The top is a saddle that was converged on DFT's forces, with a negative curvature along its mode. DFT relaxations from its two sides gave the structures before and after it. Those could stop at 0.05 eV/Å, so either may be a shelf and no true minimum.", "top_above_the_reactants_eV": {"covered": {"rev-vdW-DF2": 0.45, "r²SCAN+rVV10": 0.53, "optB88-vdW": 0.44, "RPBE": 0.68, "range": "0.24 eV, 46% of their mean size (0.09 eV without RPBE)"}, "clean": {"rev-vdW-DF2": 0.35, "r²SCAN+rVV10": 0.31, "optB88-vdW": 0.4, "RPBE": 0.47}}, "top_above_the_free_molecule_eV": {"covered": {"rev-vdW-DF2": -0.22, "r²SCAN+rVV10": -0.26, "optB88-vdW": -0.38, "RPBE": 1.85, "range": "2.23 eV, 329% of their mean size (0.16 eV without RPBE)", "signs": "differ, but only by RPBE's"}, "clean": {"rev-vdW-DF2": -1.34, "r²SCAN+rVV10": -1.52, "optB88-vdW": -1.33, "RPBE": -0.32}}, "rise_of_the_top_from_the_clean_face_eV": {"rev-vdW-DF2": 1.12, "r²SCAN+rVV10": 1.26, "optB88-vdW": 0.95, "RPBE": 2.16, "range": "1.21 eV, 88% of their mean size (0.31 eV without RPBE)", "signs": "agree"}, "rates": {"about": "By transition-state theory, at kT/h over the highest in free energy of the top and the two sides, with no tunnelling, diffusion or count of equivalent paths. Where two fragments meet, a constant is per site, and is to be multiplied by both coverages. The adsorbate's atoms vibrate harmonically on a rigid slab, with imaginary modes and those under 50 cm⁻¹ raised to that, which understates the entropy of what is loosely bound. They leave out the layer's own vibrations and the entropy of its arrangements. The products apart have no energy here, so no rise to them is counted.", "°C": [200, 300, 400], "forward": {"rev-vdW-DF2_zero_point_change_to_the_top_eV": -0.01, "rev-vdW-DF2_prefactor_over_the_top_at_300_°C_per_s": "1.1e+12", "log10_rate_constant_per_s": {"rev-vdW-DF2": [7.3, 8.2, 8.8], "r²SCAN+rVV10": [6.5, 7.4, 8.1], "optB88-vdW": [7.4, 8.2, 8.8], "RPBE": [4.9, 6.1, 7.0], "range": [2.5, 2.1, 1.8], "range_without_RPBE": [0.9, 0.8, 0.7]}}, "from_the_gas": {"about": "Of an ideal gas that is trapped at every collision, and then either leaves or takes this step, on 15 sites a nm². It assumes a free way to where the path begins, which may be a ready hole in the layer, so the real chance may be orders of magnitude lower.", "collisions_per_site_and_s_at_10_Pa": [7000.0, 6400.0, 5900.0], "log10_chance_per_collision_if_the_way_in_is_free": {"rev-vdW-DF2": [-3.8, -4.0, -4.1], "r²SCAN+rVV10": [-3.4, -3.7, -3.8], "optB88-vdW": [-2.1, -2.6, -2.9], "RPBE": [-25.8, -22.2, -19.6], "range": [23.7, 19.6, 16.7], "range_without_RPBE": [1.7, 1.4, 1.2]}}}, "in_rev-vdW-DF2": {"apart": {"AlCl3*": "Cl to 1 Al (×2); Al to a spectator's O"}, "along_the_path": {"before": {"eV_against_the_top_on_the_structures_mesh": -0.03, "parting_Al1–Cl3_Å": 2.44, "bonded": "Cl to 1 Al (×2); Al to a spectator's O (×2)"}, "top": {"eV_against_the_top_on_the_structures_mesh": 0.0, "parting_Al1–Cl3_Å": 2.81, "bonded": "Cl to 1 Al (×2); Al to a spectator's O (×2)"}, "after": {"eV_against_the_top_on_the_structures_mesh": -0.2, "parting_Al1–Cl3_Å": 3.65, "bonded": "Cl to 1 Al (×2); Al to a spectator's O (×2)"}}, "at_the_top": {"bonds_to_the_slab_Å": {"Cl2–Al(s)": [2.52], "Cl3–Al(s)": [2.29]}, "own_bonds_Å": {"Al1–Cl2": 2.22, "Al1–Cl3": 2.81, "Al1–Cl4": 2.08}, "bader_charge_e": 0.07, "bader_charges_e": {"Al1": 2.45, "Cl2": -0.82, "Cl3": -0.78, "Cl4": -0.78}, "work_function_eV": {"the_layer_alone": 5.56, "with_it": 5.98}, "wavenumbers_cm-1": "53 71 83 142 158 172 194 203 265 273 445 583", "to_the_nearest_spectators_Å": ["Al1–O(l) 1.83", "Al1–O(l) 1.89", "Cl2–C(l) 2.97"], "structure_Å": "Al1 0.00 0.00 3.27; Cl2 2.10 -0.27 2.63; Cl3 0.11 -2.73 2.64; Cl4 -0.20 0.00 5.34; Al(s) 1.88 -0.70 0.16; Al(s) 0.14 -2.94 0.35; O(l) -1.61 -0.28 2.44; O(l) 0.00 1.71 2.47; C(l) 4.82 -0.89 1.62"}}, "notes": ["AlCl3* is bound differently on the clean face (Al to 2 Al and 1 Ni; Cl to 1 Al (×2)), so the two faces' values are of unlike states.", "The two faces' tops are bound in unlike ways, so their difference includes a change of path.", "In RPBE the reactant lies above the free molecule at this structure, so barriers and rates from that state mean little there."], "doubts": ["The barrier to getting through the layer from the gas has no estimate here, and may be what limits this step.", "Some of these results are doubtful; see the notes after them."], "notes_on_the_results": {"doubts": ["On a rigid slab the saddle has no imaginary mode, so its lowest one is left out of the rates."]}, "run_times": ["a search for a fragment's layers with the learned potential PET-MAD (104 atoms): 2,151 s on 16 vCPUs (AMD EPYC).", "anneals by molecular dynamics, and relaxations with a learned potential, and not DFT (80 atoms): 96 s on one shared H100.", "relaxations with a learned potential, and not DFT (80 atoms): 1 s on one shared H100.", "rev-vdW-DF2 relaxation of a slab in our DFT code, 5 runs (80 atoms): 92 to 118 s each on 16 vCPUs (AMD EPYC).", "rev-vdW-DF2 single point on a slab in our DFT code, with a search for lower electronic states, 4 runs (80 to 84 atoms): 23 to 725 s each on 16 vCPUs (AMD EPYC, Intel Xeon).", "a search for a fragment's poses with the learned potential PET-MAD (68 atoms): 430 s on 16 vCPUs (AMD EPYC).", "a search for a step's saddles with the learned potential PET-MAD, 2 runs (68 to 84 atoms): 495 to 1,448 s each on 16 vCPUs (AMD EPYC, Intel Xeon).", "a search for a fragment's poses among spectators with the learned potential PET-MAD (84 atoms): 645 s on 16 vCPUs (Intel Xeon).", "rev-vdW-DF2 search for a saddle and its ends in our DFT code, with the learned potential PET-MAD choosing the steps (84 atoms): 539 s on 16 vCPUs (AMD EPYC).", "r²SCAN+rVV10 single point on a slab in our DFT code, with a search for lower electronic states, 2 runs (80 to 84 atoms): 107 to 148 s each on 16 vCPUs (AMD EPYC).", "optB88-vdW single point on a slab in our DFT code, with a search for lower electronic states, 2 runs (80 to 84 atoms): 31 to 55 s each on 16 vCPUs (AMD EPYC, Intel Xeon).", "RPBE single point on a slab in our DFT code, with a search for lower electronic states, 2 runs (80 to 84 atoms): 25 to 49 s each on 16 vCPUs (AMD EPYC, Intel Xeon).", "rev-vdW-DF2 force constants of an adsorbate by finite differences in our DFT code (84 atoms): 236 s on 16 vCPUs (AMD EPYC)."]}